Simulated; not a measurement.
{"formula": "Mn2Sn(PO4)3", "space_group": "R-3c", "property": "magnetic ground state among collinear orders", "method": {"name": "r²SCAN+U (U = 1.7 eV on Mn)", "program": "dft", "known_error": "On oxides and halides with a U in our tests, it told rightly whether a magnet has a net moment or is an antiferromagnet in 158 of 184, missed measured ordered moments by 0.3 μB on average, and gave an order to 10 of 11 that really have none. Its competing phases and elements may have used any of our builds. Put on one zero, their energies agreed within 0.13 meV per atom in nine of ten, but about one magnetic run in fifty ended in another state."}, "notes": ["The moments are spins alone, and a site's is that within a sphere whose radius is about 0.4 of its atom's shortest bond.", "The values with spin–orbit coupling rest on a further run, with no atom moved and the spins started along c. All the others leave it out.", "The polarisation is averaged over about 0.1 eV."], "caution": "Some of these results are doubtful; see the notes after them.", "structure": {"cell": {"a": 8.71, "c": 20.425}, "sites": [["Mn", "12c", 0, 0, 0.1511], ["Sn", "6b", 0, 0, 0], ["P", "18e", 0.3027, 0, 0.25], ["O", "36f", 0.0012, 0.1716, 0.9277], ["O", "36f", 0.0107, 0.2147, 0.3116]], "relaxed_in": "r²SCAN+U (U = 1.7 eV on Mn)", "starting_structure": "a calculated one from the Alexandria database"}, "values": {"magnetic_order": "ferromagnetic", "kind_of_order_is_decided_in_this_method": false, "net_moment_μB_per_formula_unit": 9.0, "magnetisation_T": 0.47, "site_moments_μB": {"Mn": 3.78}, "spin_polarisation_at_fermi_level_percent": 100, "whole_band_gap_of_the_insulating_spin_eV": 3.34, "with_spin_orbit": {"sizes_of_spin_moments_μB": {"Mn": 3.78}, "net_spin_moment_μB_per_formula_unit": 9.0}, "without_it_on_the_same_k_points": {"sizes_of_spin_moments_μB": {"Mn": 3.78}, "net_spin_moment_μB_per_formula_unit": 9.0}, "list_of_orders_from_another_structure_or_filling": [{"order": "parallel spins", "energy_meV_per_magnetic_atom": 0}, {"order": "spins opposed in all of the Mn–Mn pairs at 4.04 Å, all at 5.03 Å and all at 5.08 Å", "energy_meV_per_magnetic_atom": 8.5}, {"order": "spins opposed in none of the Mn–Mn pairs at 4.04 Å, half at 5.03 Å and none at 5.08 Å", "energy_meV_per_magnetic_atom": 10.4}, {"order": "spins opposed in none of the Mn–Mn pairs at 4.04 Å, all at 5.03 Å and none at 5.08 Å", "energy_meV_per_magnetic_atom": 19.3}]}, "ground_state": {"method": "r²SCAN+U", "program": "dft", "energy_above_hull_meV_per_atom": 112}, "notes_on_the_results": {"notes": ["By their coarse meshes of k-points, the list's energies can be several meV off.", "The runs in the list of orders had another structure, spin state or filling of the orbitals than the ground state, so their energies don't measure the coupling of its spins.", "This is the lowest state found from 23 collinear starts. The list's distances and energies, per Mn, are from rougher runs with fewer k-points, on one structure close to the final one. With the two compared states relaxed and with the full k-points, the best other state lies 7.8 meV per Mn higher. The list leaves out further states, from +45 up.", "Parallel spins gain 22 meV per Mn on leaving the crystal's symmetry, under which the electrons share a degenerate level's orbitals equally. That comes from filling some of those orbitals rather than others, together with the distortion, and mostly from the filling if the atoms hardly move.", "A distortion to a lower symmetry strains the crystal by up to 1.4% and shifts atoms by up to 0.07 Å, which is averaged out in the structure that is given. Before that averaging, Mn has 6 O at 1.96 to 2.29 Å.", "The electrons with a U may settle in several states, and this is the lowest that a search found in this cell.", "The ground state's Fermi level lies about 0.3 eV below a gap of about 1.3 eV, with 2 holes between them for every 36 atoms. It is a half-metal, with its gap in the minority spin.", "The crystal comes out as a metal with its U, which suits insulators: a U favours moments, and an order of charges or orbitals that would open a gap can be missed."]}}